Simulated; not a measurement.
{"formula": "CrMn5Fe2", "space_group": "I4/mmm", "property": "optical response and colour of a metal", "method": {"name": "r²SCAN", "program": "dft", "known_error": "In our tests on 21 metals, its reflectance near 633 nm missed the measured one by 4 percentage points in the median, but by 19 to 28 in copper, TiN and AuAl₂, and in an earlier test by 38 in VN."}, "notes": ["The spectrum is that of independent particles, without local fields or spin–orbit coupling. The free electrons' damping isn't calculated, but taken as 0.1 eV. The transitions between bands are smeared by 0.1 eV, and their lifetimes, which would smooth peaks and dips, are left out.", "A reflectance is a flat surface's at normal incidence, and the colour is that of its mirror reflection in daylight. They and ε are means over polarisations. The film is free-standing and has that mean ε, and the sunlight is AM1.5G. The sphere is far smaller than the wavelength, and a value for a range is a mean over photon energy. The dip is the lowest clear local minimum from 390 to 750 nm, and its place is only rough.", "These are the figures of the magnetic order that is given, and can change much with that order. The plasma energy and colour can be far off if the moments are false.", "The lowest plasmon is taken as the first energy at which ε₁ rises through zero with an ε₂ under 2, or under 5 if that zero is sharp. The strongest peak of energy loss can lie far higher. Over 8 eV ε₁ often grazes zero, so the plasmon can be many eV wide, and another zero could have counted. Its energy hasn't been tested against measurement.", "The remaining notes are on the crystal's structure and ground state.", "r²SCAN puts the magnetic metals Cr, Fe and Co too low in energy beside many of their compounds, so one that has been made can seem unstable, most of all where that element is among its competing phases.", "r²SCAN can give a metal moments that are too large, or that the real one lacks, and can choose the wrong order.", "r²SCAN's large moments on Mn made several metals' volumes over 5% too large in our tests."], "structure": {"cell": {"a": 5.502, "c": 6.993}, "sites": [["Cr", "2a", 0, 0, 0], ["Mn", "2b", 0, 0, 0.5], ["Mn", "8f", 0.25, 0.25, 0.25], ["Fe", "4c", 0, 0.5, 0]], "relaxed_in": "r²SCAN", "starting_structure": "a calculated one from the Alexandria database"}, "values": {"unscreened_plasma_energy_of_free_electrons_eV": 2.74, "least_unscreened_plasma_energy_over_polarisations_eV": 2.64, "polarisation_of_plasmon_and_onset": "none, as they are those of the mean ε", "lowest_plasmon_eV": 8.38, "interband_onset_eV": null, "reflectance_percent": {"450 nm": 53, "550 nm": 62, "633 nm": 62, "650 nm": 62}, "permittivity_at_633_nm": {"ε1": -0.94, "ε2": 32}, "dip_in_reflectance": {"wavelength_nm": 480, "reflectance_percent": 50}, "interband_ε2": {"0.5 eV": 32, "0.75 eV": 25, "1 eV": 30, "1.25 eV": 36, "1.5 eV": 38, "2 eV": 31, "3 eV": 18, "5 eV": 7.6}, "plasmonic_quality_−ε1/ε2_at_633_nm": 0.03, "colour_CIELAB": {"L*": 82, "a*": 1, "b*": 7, "C*": 7}, "sunlight_absorbed_by_an_opaque_piece_percent": 42, "daylight_through_a_10_nm_film_percent": 18, "width_of_hyperbolic_range_eV": 0.0, "absorption_of_a_small_sphere_in_water_um2_per_um3": {"400 to 700 nm": 12, "700 to 1350 nm": 3.0}, "mean_interband_ε2_from_800_to_2500_nm": 32}, "ground_state": {"method": "r²SCAN", "program": "dft", "energy_above_hull_meV_per_atom": 39, "magnetic_order": "ferrimagnetic"}, "notes_on_the_results": {"notes": ["The free electrons' plasma energy is 2.74 eV (2.8 across c and 2.6 along c). The mean ε₁ first rises through zero at 0.50 eV, but with an ε₂ of 38 that is too damped to count as a plasmon. The lowest zero that is sharp, or has little loss, is the plasmon at 8.38 eV.", "Up to 8 eV, the mean ε₂ of the transitions between bands has a local peak of 38 at 1.5 eV. It is already over 1 at 0.3 eV, the lowest energy that is looked at, so no onset is given. A clear window, in which it stays under 1 just above the plasmon, is looked for only where the plasmon lies under 5 eV.", "At 633 nm, by axis, ε is −2.5 + 33i across c and 2.3 + 30i along c. Depending on the polarisation, it reflects 63% across c and 59% along c, a contrast of 4 points.", "The absorption of a small sphere of it in water has no strong, clear peak between 0.5 and 5 eV, but rises to 69 μm² per μm³ by 5 eV. The sphere's plasmon needs ε₁ near −3.5 and a small ε₂.", "From 1.88 eV to 2.11 eV, ε₁ is negative for one polarisation and positive for another, and that is the widest of several such stretches. But to count as hyperbolic it has to be larger in size than ε₂ in both, and no such range is 0.05 eV wide. Within that stretch it comes nearest at 1.96 eV, where ε is −2.6 + 33i across c and 2.3 + 30i along c."]}, "run_times": {"this_property": ["r²SCAN single point with independent-particle optics (8 atoms, 10×10×10 k-mesh, 141 bands, k·p interpolation between the k-points, spin-polarised): 4.4 min on 4 vCPUs (AMD EPYC)."]}}